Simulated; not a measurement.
{"material": "amorphous SiO₂/largely crystalline HfO₂ with an oxide layer of 75% Tb and 25% Pr", "family": "dipole layers between amorphous silica and largely crystalline hafnia", "design": {"dopant": "Pr", "codopant": "Tb", "share": 75}, "added_cations_1e14_per_cm2": {"Pr": 1.81, "Tb": 5.44}, "method": "Learned potentials made this structure. NEP89 quenched the two films, and PET-MAD relaxed them, and then, with every mass set to 25 u, melted the middle of the stack at 5000 K, held it at 3200 K for 4.5 ps, cooled it to 1400 K in 9 ps and then to 100 K, and relaxed it. r²SCAN in our DFT code at 500 eV (PAW, Γ point, dipole correction) then relaxed it for up to 12 steps, towards 0.12 eV/Å. Atoms tagged 0 stayed where the potentials put them, and those tagged 2 moved as one body. The undoped stacks' and crystalline oxides' values were calculated beforehand in our DFT code, with the same PAW files. A threshold shift is the vacuum step of a blank, which is the same stack with a layer of HfO₂, less this stack's. The learned potential is poor for open 4f shells, so it melted La in place of Pr, and only the DFT relaxation tells the two apart. There Pr is trivalent, with its 4f electrons held in the core, so their levels are left out of the gap. The learned potential is poor for open 4f shells, so it melted Y in place of Tb, and only the DFT relaxation tells the two apart. There Tb is trivalent, with its 4f electrons held in the core, so their levels are left out of the gap.", "check_against_measurements": "This method missed its check: for six elements, differences between mean shifts were 0.32 V off, where 0.25 was allowed and predicting no change gives 0.44. That supports a large change's direction, and not its size. The other quantities are unchecked. No measured shift was compared for Pr. No measured shift was compared for Tb.", "limits": "There is no silicon channel, gate metal or fixed charge, and the layer was put at the interface by hand. The potentials have no explicit long-range electrostatics. PET-MAD's energies favour large dipoles more than r²SCAN's do, so it probably exaggerates differences between layers. The slab's free faces can set its gap. The melt's height is fixed by an assumed volume for each oxide, which the added thickness mostly repeats.", "note": "This is one small glass. Its step scatters from glass to glass by 0.6 to 1.2 V, depending on the layer, so only the mean of many is a prediction. A state's shares are as our DFT code divides it among the atoms, and another division would give other shares.", "caution": "Some of these results are doubtful; see the notes after them.", "zero_of_the_shifts": "The blank only adds HfO₂ to HfO₂, which should shift nothing, yet its vacuum step lies 0.26 ± 0.05 V from that of the stack with no layer, for an unknown cause. So the zero of these shifts is unsure by about that much, and those from the blank were mostly more negative than the measured ones.", "threshold_shift_of_all_cells_V": {"mean": -0.464, "standard_error": 0.074, "cells": 128, "mean_from_the_stack_with_no_layer": -0.199}, "r2SCAN": {"vacuum_step_hafnia_less_silica_eV": -0.364, "slab_gap_eV": 3.811, "highest_filled_state_shares": {"Si": 0.0, "O": 0.96, "Hf": 0.04, "Tb": 0.0, "Pr": 0.0}, "lowest_empty_state_shares": {"Si": 0.04, "O": 0.48, "Hf": 0.28, "Tb": 0.11, "Pr": 0.1}, "threshold_shift_V": -1.145, "largest_force_left_eV_per_angstrom": 0.088, "dopants": {"Pr": {"effective_coordination_number": 5.66, "oxygen_bond_angstrom": 2.428, "share_of_its_oxygens_on_Si": 0.54, "share_of_its_oxygens_on_Hf": 0.62}, "Tb": {"effective_coordination_number": 5.51, "oxygen_bond_angstrom": 2.296, "share_of_its_oxygens_on_Si": 0.48, "share_of_its_oxygens_on_Hf": 0.52}}, "Si_O_Si_bridges": 43, "oxygens_on_one_Si": 11, "O_O_bonds": 0}, "structure_from_the_learned_potentials": {"cell_angstrom": [10.5, 10.5, 29.0], "elements": "Si O O O O O O Si O Si O O Si O Si Si O O O O O O O Si O Si Si Si O Si O O Si O Si O O O Si Si O O O O O O Si Si O O O O O O Si Si O O O O O Si Si O O O O Si O Si O Si O Hf Hf O Hf Hf Hf O O Hf Hf O O Hf Hf O Hf O O O O O O O Hf O Hf Hf O O O Hf O O O O O O Hf O O Hf O O O Hf O O O Hf O O O Hf O Hf O O O O O O O Hf Hf O Hf Hf O O O O Tb O O Pr Tb O Pr Tb O Tb O O Tb O O Tb O O O O", "tags": "00010101010100010110011010101001110000010110100111100011001011001011111012222121222122121121212221111221221122111111122222211221112121211221211111111111111111111111", "positions_angstrom": [[4.192, 7.309, 6.13], [10.113, 2.678, 6.807], [5.676, 0.878, 5.008], [10.446, 5.303, 10.224], [7.445, 2.252, 6.514], [3.765, 7.638, 12.152], [2.158, 2.069, 6.285], [5.147, 8.297, 11.615], [2.629, 6.923, 5.903], [0.045, 0.843, 11.475], [1.363, 6.406, 8.231], [2.449, 5.948, 10.609], [7.486, 5.762, 8.465], [6.693, 7.176, 8.352], [5.198, 10.013, 5.828], [8.149, 0.346, 9.608], [8.448, 8.192, 6.264], [7.438, 5.238, 10.028], [8.982, 7.973, 12.16], [10.499, 6.681, 5.863], [5.989, 3.708, 5.141], [3.02, 2.664, 10.829], [0.645, 7.826, 10.525], [3.377, 1.341, 7.081], [2.235, 3.151, 17.717], [1.363, 6.176, 6.603], [10.242, 2.338, 14.253], [5.959, 2.256, 5.891], [5.588, 9.683, 12.313], [1.162, 3.162, 6.967], [6.44, 9.789, 6.849], [0.493, 9.948, 12.173], [1.082, 6.375, 9.838], [9.135, 0.362, 10.874], [8.837, 1.728, 7.111], [5.156, 6.067, 5.771], [8.263, 9.516, 8.667], [6.666, 4.734, 7.511], [5.213, 7.354, 8.969], [0.893, 6.337, 13.907], [4.788, 8.552, 5.224], [3.465, 3.033, 13.59], [5.084, 6.008, 9.876], [4.737, 2.256, 6.991], [6.685, 0.551, 10.282], [1.644, 3.34, 8.522], [6.424, 5.077, 5.917], [6.236, 0.621, 11.851], [8.689, 2.719, 14.414], [2.234, 5.693, 13.225], [9.971, 5.646, 13.457], [8.926, 6.031, 7.781], [8.643, 1.626, 8.719], [3.774, 10.405, 6.497], [3.533, 2.061, 12.286], [6.041, 5.553, 11.228], [4.245, 7.67, 7.728], [7.83, 5.786, 5.416], [5.078, 8.583, 10.021], [1.404, 4.589, 6.28], [0.868, 7.886, 13.284], [10.493, 8.351, 11.926], [8.938, 6.659, 6.271], [8.978, 0.225, 6.499], [10.442, 2.107, 12.554], [2.813, 1.052, 8.578], [7.07, 4.73, 12.34], [2.132, 2.16, 9.566], [0.833, 1.443, 10.218], [3.269, 6.061, 11.996], [6.3, 7.125, 11.909], [8.029, 9.513, 7.057], [7.586, 1.561, 19.534], [9.542, 1.519, 23.565], [4.295, 9.352, 22.464], [0.796, 7.914, 23.988], [6.044, 1.517, 23.565], [2.806, 3.183, 15.486], [9.542, 6.768, 23.564], [4.273, 8.798, 20.178], [2.544, 8.236, 22.171], [7.792, 9.355, 22.467], [2.544, 6.765, 23.561], [2.578, 1.165, 15.875], [0.79, 5.473, 23.93], [0.794, 4.102, 22.462], [9.51, 7.804, 20.1], [7.788, 5.475, 23.937], [2.709, 2.406, 19.486], [6.328, 4.212, 18.179], [7.795, 2.668, 23.991], [9.461, 8.656, 18.349], [6.044, 2.988, 22.176], [8.218, 8.393, 14.907], [7.795, 7.917, 23.991], [4.293, 7.914, 23.99], [7.792, 4.105, 22.465], [7.179, 6.95, 19.141], [8.293, 10.365, 18.645], [6.014, 2.906, 19.753], [7.976, 9.213, 20.325], [2.544, 2.985, 22.17], [4.292, 2.664, 23.989], [2.486, 9.03, 19.283], [7.789, 0.226, 23.94], [9.532, 0.266, 21.98], [2.14, 0.487, 18.726], [6.469, 9.781, 17.892], [0.796, 2.664, 23.989], [2.539, 0.261, 21.979], [5.296, 4.941, 16.571], [7.848, 3.976, 20.312], [1.137, 9.343, 16.427], [3.115, 7.465, 16.487], [10.085, 0.988, 18.828], [9.892, 6.0, 19.415], [9.469, 3.652, 18.214], [0.794, 9.352, 22.463], [9.542, 8.24, 22.176], [6.039, 0.265, 21.979], [0.79, 0.223, 23.932], [4.294, 4.103, 22.462], [2.54, 5.511, 21.978], [1.055, 6.623, 15.517], [4.182, 3.638, 20.296], [6.044, 6.766, 23.564], [6.038, 5.514, 21.978], [5.636, 8.213, 18.76], [0.074, 0.837, 14.82], [0.741, 8.824, 20.35], [4.294, 0.223, 23.935], [5.004, 6.864, 17.309], [6.045, 8.239, 22.176], [4.699, 1.713, 18.758], [9.531, 5.515, 21.978], [8.149, 5.298, 18.546], [9.492, 2.605, 19.87], [9.543, 2.99, 22.176], [2.544, 1.516, 23.562], [0.68, 0.614, 17.026], [4.293, 5.472, 23.934], [9.057, 6.004, 16.908], [1.984, 7.326, 18.23], [0.926, 3.244, 20.192], [8.101, 0.105, 14.769], [3.436, 8.578, 14.951], [2.813, 0.692, 12.639], [9.211, 4.182, 11.52], [4.746, 0.622, 16.859], [4.605, 5.124, 12.064], [0.785, 5.11, 17.735], [9.772, 8.01, 16.362], [6.486, 5.091, 15.055], [6.387, 2.926, 14.135], [3.863, 9.086, 17.65], [5.172, 1.855, 12.109], [7.864, 6.7, 13.631], [3.276, 5.257, 16.147], [4.79, 3.049, 15.992], [2.007, 9.937, 14.173], [0.808, 3.345, 14.948], [9.13, 0.048, 16.72], [7.402, 1.073, 12.842], [6.297, 1.017, 15.38]]}, "structure_after_r2SCAN": {"cell_angstrom": [10.5, 10.5, 29.0], "elements": "Si O O O O O O Si O Si O O Si O Si Si O O O O O O O Si O Si Si Si O Si O O Si O Si O O O Si Si O O O O O O Si Si O O O O O O Si Si O O O O O Si Si O O O O Si O Si O Si O Hf Hf O Hf Hf Hf O O Hf Hf O O Hf Hf O Hf O O O O O O O Hf O Hf Hf O O O Hf O O O O O O Hf O O Hf O O O Hf O O O Hf O O O Hf O Hf O O O O O O O Hf Hf O Hf Hf O O O O Tb O O Pr Tb O Pr Tb O Tb O O Tb O O Tb O O O O", "tags": "00010101010100010110011010101001110000010110100111100011001011001011111012222121222122121121212221111221221122111111122222211221112121211221211111111111111111111111", "positions_angstrom": [[4.192, 7.309, 6.13], [10.113, 2.678, 6.807], [5.676, 0.878, 5.008], [10.459, 5.136, 10.148], [7.445, 2.252, 6.514], [3.768, 7.546, 12.098], [2.158, 2.069, 6.285], [5.172, 8.202, 11.62], [2.629, 6.923, 5.903], [0.053, 0.763, 11.414], [1.363, 6.406, 8.231], [2.448, 5.891, 10.526], [7.486, 5.762, 8.465], [6.693, 7.176, 8.352], [5.198, 10.013, 5.828], [8.133, 0.34, 9.588], [8.448, 8.192, 6.264], [7.444, 5.21, 10.006], [8.888, 7.892, 12.118], [10.499, 6.681, 5.863], [5.989, 3.708, 5.141], [2.958, 2.694, 10.77], [0.558, 7.698, 10.478], [3.377, 1.341, 7.081], [2.102, 2.877, 17.45], [1.363, 6.176, 6.603], [10.195, 2.286, 14.142], [5.959, 2.256, 5.891], [5.627, 9.604, 12.297], [1.162, 3.162, 6.967], [6.44, 9.789, 6.849], [0.427, 9.832, 12.086], [1.04, 6.261, 9.814], [9.103, 0.349, 10.854], [8.837, 1.728, 7.111], [5.156, 6.067, 5.771], [8.263, 9.516, 8.667], [6.666, 4.734, 7.511], [5.213, 7.354, 8.969], [0.864, 6.18, 13.747], [4.788, 8.552, 5.224], [3.404, 2.932, 13.449], [5.084, 5.983, 9.834], [4.737, 2.256, 6.991], [6.636, 0.505, 10.181], [1.644, 3.34, 8.522], [6.424, 5.077, 5.917], [6.18, 0.552, 11.743], [8.655, 2.713, 14.238], [2.225, 5.575, 13.104], [9.96, 5.478, 13.278], [8.926, 6.031, 7.781], [8.643, 1.626, 8.719], [3.774, 10.405, 6.497], [3.457, 1.977, 12.157], [6.032, 5.468, 11.176], [4.245, 7.67, 7.728], [7.83, 5.786, 5.416], [5.092, 8.556, 10.037], [1.404, 4.589, 6.28], [0.788, 7.753, 13.196], [10.393, 8.24, 11.857], [8.938, 6.659, 6.271], [8.978, 0.225, 6.499], [10.444, 2.059, 12.447], [2.813, 1.052, 8.578], [7.013, 4.555, 12.242], [2.09, 2.141, 9.535], [0.806, 1.356, 10.135], [3.271, 5.97, 11.903], [6.296, 7.011, 11.908], [8.029, 9.513, 7.057], [7.518, 1.428, 19.158], [9.443, 1.455, 23.133], [4.195, 9.288, 22.032], [0.696, 7.849, 23.556], [5.944, 1.453, 23.134], [2.771, 2.988, 15.343], [9.443, 6.704, 23.132], [4.224, 8.679, 19.88], [2.445, 8.172, 21.74], [7.693, 9.291, 22.035], [2.445, 6.701, 23.129], [2.569, 0.963, 15.609], [0.691, 5.409, 23.499], [0.694, 4.038, 22.03], [9.324, 7.556, 19.744], [7.689, 5.411, 23.505], [2.628, 2.209, 19.26], [6.277, 4.036, 17.863], [7.695, 2.603, 23.559], [9.372, 8.498, 18.052], [5.944, 2.924, 21.744], [8.087, 8.258, 14.768], [7.695, 7.853, 23.56], [4.194, 7.85, 23.558], [7.693, 4.041, 22.033], [7.243, 6.769, 18.836], [8.234, 10.225, 18.31], [5.947, 2.746, 19.432], [7.796, 9.05, 19.931], [2.444, 2.921, 21.738], [4.192, 2.6, 23.558], [2.396, 8.813, 19.021], [7.689, 0.162, 23.508], [9.432, 0.202, 21.548], [2.085, 0.286, 18.466], [6.419, 9.577, 17.563], [0.697, 2.6, 23.557], [2.44, 0.197, 21.547], [5.18, 4.787, 16.372], [7.787, 3.852, 19.912], [1.135, 9.211, 16.194], [3.091, 7.305, 16.279], [10.033, 0.83, 18.552], [9.839, 5.824, 18.936], [9.395, 3.456, 17.793], [0.695, 9.288, 22.031], [9.443, 8.176, 21.744], [5.939, 0.201, 21.548], [0.691, 0.159, 23.5], [4.194, 4.039, 22.031], [2.441, 5.447, 21.546], [1.028, 6.444, 15.348], [4.099, 3.531, 19.898], [5.944, 6.701, 23.132], [5.938, 5.45, 21.546], [5.649, 8.054, 18.546], [0.042, 0.78, 14.652], [0.598, 8.634, 19.967], [4.195, 0.158, 23.503], [4.966, 6.689, 17.132], [5.945, 8.174, 21.744], [4.61, 1.515, 18.514], [9.432, 5.451, 21.547], [8.12, 5.108, 18.063], [9.41, 2.483, 19.502], [9.444, 2.926, 21.744], [2.444, 1.452, 23.131], [0.662, 0.484, 16.805], [4.194, 5.408, 23.502], [8.934, 5.839, 16.393], [1.914, 7.12, 17.955], [0.825, 3.162, 19.824], [8.036, -0.068, 14.514], [3.445, 8.417, 14.744], [2.702, 0.608, 12.412], [9.151, 4.017, 11.454], [4.68, 0.391, 16.62], [4.591, 5.02, 11.974], [0.756, 4.909, 17.334], [9.767, 7.897, 16.095], [6.372, 4.996, 14.879], [6.326, 2.815, 13.968], [3.809, 8.888, 17.421], [5.08, 1.734, 11.974], [7.821, 6.451, 13.67], [3.165, 5.054, 16.011], [4.746, 2.877, 15.801], [1.997, 9.789, 13.995], [0.756, 3.282, 14.868], [9.111, -0.126, 16.432], [7.36, 1.089, 12.666], [6.252, 0.858, 15.154]]}, "notes_on_the_results": {"known_limit": "Where our DFT code holds a lanthanide's 4f shell in the core, it uses pslibrary's PAW files with an added f projector. That projector was set by agreement with VASP, so a repeat in VASP isn't wholly independent. "}, "run_times": ["melt and quench of 2 cells with the learned potential PET-MAD, 64 runs (164 atoms): 2,642 to 5,636 s each on 4 vCPUs (AMD EPYC, Intel Xeon).", "r²SCAN relaxation in our DFT code, 128 runs (164 atoms): 145 to 1,518 s each on 16 vCPUs (AMD EPYC, Intel Xeon).", "HSE06 single point in our DFT code, 4 runs (164 atoms): 459 to 726 s each on 16 vCPUs (AMD EPYC)."]}